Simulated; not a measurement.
{"formula": "Cu2PtAl", "space_group": "F-43m", "property": "optical response and colour of a metal", "method": {"name": "r²SCAN", "program": "dft", "known_error": "In our tests on 21 metals, its reflectance near 633 nm missed the measured one by 4 percentage points in the median, but by 19 to 28 in copper, TiN and AuAl₂, and in an earlier test by 38 in VN."}, "notes": ["The spectrum is that of independent particles, without local fields or spin–orbit coupling. The free electrons' damping isn't calculated, but taken as 0.1 eV. The transitions between bands are smeared by 0.1 eV, and their lifetimes, which would smooth peaks and dips, are left out.", "A reflectance is a flat surface's at normal incidence, and the colour is that of its mirror reflection in daylight. They and ε are means over polarisations. The film is free-standing and has that mean ε, and the sunlight is AM1.5G. The sphere is far smaller than the wavelength, and a value for a range is a mean over photon energy.", "r²SCAN puts the filled d bands of Cu too high, so any transitions from them begin too low, in a true metal by some tenths of an eV.", "The lowest plasmon is taken as the first energy at which ε₁ rises through zero with an ε₂ under 2, or under 5 if that zero is sharp. The strongest peak of energy loss can lie far higher. Over 8 eV ε₁ often grazes zero, so the plasmon can be many eV wide, and another zero could have counted. Its energy hasn't been tested against measurement."], "values": {"unscreened_plasma_energy_of_free_electrons_eV": 8.37, "lowest_plasmon_eV": 16.22, "interband_onset_eV": null, "reflectance_percent": {"450 nm": 49, "550 nm": 60, "633 nm": 73, "650 nm": 80}, "permittivity_at_633_nm": {"ε1": -8.0, "ε2": 4.8}, "interband_ε2": {"0.5 eV": 60, "0.75 eV": 25, "1 eV": 9.0, "1.25 eV": 4.7, "1.5 eV": 2.6, "2 eV": 4.8, "3 eV": 5.6, "5 eV": 5.8}, "plasmonic_quality_−ε1/ε2_at_633_nm": 1.7, "colour_CIELAB": {"L*": 82, "a*": 1, "b*": 11, "C*": 11}, "sunlight_absorbed_by_an_opaque_piece_percent": 22, "daylight_through_a_10_nm_film_percent": 45, "absorption_of_a_small_sphere_in_water_um2_per_um3": {"400 to 700 nm": 34, "700 to 1350 nm": 1.2}, "mean_interband_ε2_from_800_to_2500_nm": 17}, "structure": {"cell": {"a": 5.936}, "sites": [["Cu", "4a", 0, 0, 0], ["Cu", "4c", 0.25, 0.25, 0.25], ["Pt", "4b", 0.5, 0.5, 0.5], ["Al", "4d", 0.75, 0.75, 0.75]], "relaxed_in": "r²SCAN", "starting_structure": "a calculated one from the Alexandria database"}, "ground_state": {"method": "r²SCAN", "program": "dft", "energy_above_hull_meV_per_atom": 68, "magnetic_order": "none"}, "notes_on_the_results": {"notes": ["The mean ε₁ first rises through zero at 3.22 eV, but with an ε₂ of 5.9 that is too damped to count as a plasmon. The lowest zero that is sharp, or has little loss, is the plasmon at 16.22 eV.", "Up to 8 eV, the mean ε₂ of the transitions between bands has local peaks of 60 at 0.5 eV, 7.7 at 2.2 eV and 8.4 at 3.9 eV. It is already over 1 at 0.3 eV, the lowest energy that is looked at, so no onset is given. A clear window, in which it stays under 1 just above the plasmon, is looked for only where the plasmon lies under 5 eV.", "Between 0.5 and 5 eV, a small sphere of it in water absorbs with its most prominent peak at 2.90 eV, where its cross-section for each volume is 50 μm² per μm³ and ε is −2.2 + 5.9i. By 5 eV that cross-section has risen further, to 64. The sphere's plasmon needs ε₁ near −3.5 and a small ε₂."]}, "run_times": {"this_property": ["r²SCAN single point with independent-particle optics (4 atoms, 11×11×11 k-mesh, 54 bands, k·p interpolation between the k-points): 45 s on 4 vCPUs (Intel Xeon)."]}}